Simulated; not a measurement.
{"formula": "Ba2YInTe5", "space_group": "Cmc2_1", "property": "the gap's shift by zero-point motion and by warming, and its slope", "method": {"name": "the gap with temperature, starting from the crystal as relaxed in r²SCAN+rVV10", "program": "VASP 6.6.1; our DFT code; the learned potential PET-OMAD; the learned potential PET-MAD", "settings": {"functional": "r2SCAN"}, "run_in": "r²SCAN", "by_quantity": ["band gap: r²SCAN+rVV10's gap plus its shift to 300 K, by r²SCAN's harmonic phonons, and in part a learned potential's expansion of a structure that it relaxed and DFT didn't", "slope of the gap with temperature, zero-point shift of the gap: r²SCAN's harmonic phonons, and in part a learned potential's expansion of a structure that it relaxed and DFT didn't"], "in_general": "Second-order perturbation theory (Allen, Heine and Cardona, non-adiabatic) shifts the ground state's band edges by PBEsol's or r²SCAN's harmonic phonons, corrected for long polar waves. Thermal expansion comes from a learned potential, which relaxes the crystal itself, and its effect from the ground state's method. Anharmonicity, spin–orbit coupling and excitons are omitted. PBE's zero-point shifts mostly lie within 25% of measured ones (Miglio and others, 2020), and slopes are usually too gentle. A run that names no functional takes r²SCAN where the tool allows that for the crystal, and otherwise PBEsol. In our tests on 15 crystals, r²SCAN's zero-point shifts were 40% over measured ones at the median. PBEsol's shifts are ABINIT's or Quantum ESPRESSO 7.5's, with our own pseudopotentials. r²SCAN's are VASP's, from displaced supercells. Our scripts join the sums and work out α, the expansion, supercells' force constants and, outside ABINIT, the longest waves."}, "values": {"zero-point_shift_of_the_gap_with_r²SCAN's_phonons_in_meV": -67, "shift_of_the_gap_at_300_K_from_the_static_crystal's_with_r²SCAN's_phonons_in_meV": -166, "change_of_the_gap_with_temperature_near_300_K_with_r²SCAN's_phonons_in_meV/K": -0.434, "change_of_the_gap_with_temperature_near_300_K_at_a_fixed_lattice_with_r²SCAN's_phonons_in_meV/K": -0.483, "zero-point_shift_of_the_gap_at_a_fixed_lattice_with_r²SCAN's_phonons_in_meV": -65, "shift_of_the_gap_at_300_K_at_a_fixed_lattice_with_r²SCAN's_phonons_in_meV": -180, "band_gap_at_300_K_with_r²SCAN's_phonons_in_eV": 0.89, "Fröhlich_coupling_α_of_the_more_strongly_coupled_carrier_with_r²SCAN's_phonons": 1.5}, "structure": {"cell": {"a": 4.545, "b": 20.228, "c": 14.189}, "sites": [["Ba", "4a", 0, 0.1191, 0], ["Ba", "4a", 0, 0.1304, 0.3663], ["Y", "4a", 0, 0.2088, 0.6642], ["In", "4a", 0, 0.444, 0.249], ["Te", "4a", 0, 0.049, 0.6316], ["Te", "4a", 0, 0.2922, 0.0207], ["Te", "4a", 0, 0.3097, 0.3174], ["Te", "4a", 0, 0.3563, 0.681], ["Te", "4a", 0, 0.4956, 0.921]], "relaxed_in": "r²SCAN+rVV10", "starting_structure": "a measured one from the Crystallography Open Database"}, "notes_on_the_results": {"notes": ["The gap with temperature, by the non-adiabatic theory of Allen, Heine and Cardona in VASP, with r²SCAN's electrons and harmonic phonons in the ground state's own cell. Between the ground state's band edges this calculation has a gap of 1.06 eV.", "At a fixed lattice, zero-point motion moves the valence edge (at Γ) by +33 meV and the conduction edge (at Γ) by −32, and so the gap by −65. At 300 K these are +91, −89 and −180 meV.", "For comparison, the long-range field of polar phonons alone would bind a hole by 26 meV (α = 1.5, with ⟨√m⟩² = 0.76 electron masses), and an electron by 15 meV (α = 0.92, with ⟨√m⟩² = 0.25 electron masses). That is Fröhlich's αħω, with ε∞ = 7.6, ε₀ = 14.1 and a mean polar phonon of 17 meV. The Born charges and ε∞ are by perturbation theory in our DFT code, with r²SCAN.", "The phonons' mean energy is 12 meV. The atoms' root mean square displacements along one axis at 0 and 300 K are, in pm: Y 4.4 and 11.1; In 4.4 and 12.5; Te 4.2 and 11.6; Ba 4.3 and 12.2.", "The thermal expansion is by the quasi-harmonic approximation to first order, in the learned potential PET-OMAD, on a structure that the potential relaxed and DFT didn't. Put on the ground state's own cell, it changes the volume by +0.39% at 0 K and +2.26% at 300 K, by which temperature it has changed a by +0.63%, b by +1.14% and c by +0.48%. In r²SCAN+rVV10 that moves the gap by −1 and +15 meV, with a slope of +0.050 meV/K near 300 K. A second learned potential, PET-MAD, gives its own expansion, likewise of a structure that it relaxed, by which the gap in r²SCAN+rVV10 moves by −1 and +4 meV, with a slope of +0.016 meV/K. Such potentials' expansions are typically 10 to 20% off measurement, and they often err on which axis expands more.", "In all, the gap lies −67 meV from the static crystal's at 0 K, and −166 meV at 300 K. Near 300 K it changes by −0.434 meV/K: −0.483 by vibrations and +0.050 by expansion. With r²SCAN+rVV10's static gap of 1.06 eV, that leaves 0.89 eV at 300 K.", "The phonons were calculated in one supercell, of 108 atoms and with one wave vector for its electrons, and interpolated to a mesh of 16×16×6, with a correction for longer polar waves. Halving that mesh moves the shifts at 0 and 300 K by 15 and 10 meV, and the slope by 0.02 meV/K. The sum's broadening, of 20 meV, makes the polar phonons' part of the slope a tenth or two too steep. The interpolation has the atoms' dipoles but not their quadrupoles, which overstates the piezoelectric coupling to sound, and can steepen the gap's fall by a few hundredths of a meV/K. Spin–orbit coupling is left out, which with Te can change an edge and its shift."], "on_the_method": {"caveats": ["A second learned potential, PET-MAD, gives its own expansion, likewise of a structure that it relaxed, by which the gap in r²SCAN+rVV10 moves by −1 and +4 meV, with a slope of +0.016 meV/K. Such potentials' expansions are typically 10 to 20% off measurement, and they often err on which axis expands more."]}}, "run_times": {"this_calculation": ["Our DFT code, r²SCAN single point (18 atoms, 40 k-points): 40 s on 4 vCPUs (AMD EPYC).", "Our DFT code, r²SCAN DFPT permittivity and Born charges with their ground state (18 atoms, 40 k-points, 360-point k-mesh for the density and further k-points of its own for the field's response): 3.8 min on 16 vCPUs (AMD EPYC).", "The learned potential PET-OMAD, relaxation, and quasi-harmonic phonons in supercells (18-atom unit cell): 4.2 min on 4 vCPUs (AMD EPYC).", "Our DFT code, r²SCAN+rVV10 single point, 7 runs (18 atoms, 81 k-points): 16 to 61 s each on 16 vCPUs, summing to 2.9 min.", "Our DFT code, r²SCAN+rVV10 single point with band energies, 7 runs (18 atoms, 20 k-points, bands at 21 k-points): 13 to 15 s each on 16 vCPUs (AMD EPYC), summing to 99 s.", "Our DFT code, r²SCAN+rVV10 single point with band energies, 2 runs (18 atoms, 20 k-points): 28 s (bands at 4 k-points) and 33 s (bands at 7 k-points) on 4 vCPUs (AMD EPYC).", "The learned potential PET-MAD, relaxation, and quasi-harmonic phonons in supercells (18-atom unit cell): 4.5 min on 4 vCPUs (AMD EPYC)."]}}